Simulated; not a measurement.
{"formula": "CrTaNbO6", "space_group": "P4_2nm", "property": "piezoelectric response", "method": {"name": "PBEsol+U (U = 2.8 eV on Cr and 3.5 eV on Nb), from the Berry phases and stresses of strained cells, the Born charges and the vibrations at Γ, at 0 K, in its magnetic order and averaged over that order's domains", "program": "dft", "known_error": "In our tests of r²SCAN on three crystals like wurtzite, d₃₃ was 2 to 20% from the measured one, and a soft crystal's coefficients, or those whose electrons' and atoms' parts largely cancel, can be much further off; none of those tests was on a magnet or was in PBEsol+U."}, "notes": ["The coefficients are the independent ones of one structural domain, in Voigt's notation, with x along a and y in the plane of a and b. e is for a held strain, and d for a free crystal. Both change sign in the inverted crystal.", "The values leave out spin–orbit coupling.", "The remaining notes are on the crystal's structure and ground state.", "r²SCAN+U can choose the wrong magnetic order, or give one to a crystal that really has none."], "caution": "The crystal's structure or ground state is in some doubt; see the notes after the results.", "values": {"largest_longitudinal_e_C_per_m2": 0.42, "largest_longitudinal_d_pC_per_N": 1.8, "largest_shear_d_pC_per_N": 2.0, "size_of_hydrostatic_d_pC_per_N": 0.2, "largest_longitudinal_g_mV_m_per_N": 8.0, "largest_thickness_coupling_k2_percent": 0.2, "largest_shear_thickness_coupling_k2_percent": 0.2, "largest_clamped_film_e31f_C_per_m2": 0.29, "largest_harvesting_figure_GPa": 0.38, "e_C_per_m2": {"e15": -0.02, "e31": 0.1, "e33": -0.42}, "d_pC_per_N": {"d15": -0.2, "d31": 0.8, "d33": -1.8}, "elastic_constants_GPa": {"C11": 297, "C12": 207, "C13": 171, "C33": 389, "C44": 106, "C66": 221}}, "structure": {"cell": {"a": 4.692, "c": 9.154}, "sites": [["Cr", "2a", 0, 0, 0], ["Ta", "2a", 0, 0, 0.3391], ["Nb", "2a", 0, 0, 0.6646], ["O", "4c", 0.2031, 0.2031, 0.4954], ["O", "4c", 0.1969, 0.1969, 0.1686], ["O", "4c", 0.1995, 0.1995, 0.8368]], "relaxed_in": "r²SCAN+U (U = 1 eV on Cr)", "starting_structure": "a calculated one from the Alexandria database"}, "ground_state": {"method": "r²SCAN+U", "program": "dft", "energy_above_hull_meV_per_atom": 16, "magnetic_order": "antiferromagnetic", "kind_of_order_is_decided_in_this_method": false}, "notes_on_the_results": {"notes": ["In r²SCAN+U the gap is under 0.3 eV, so the crystal was relaxed again in PBEsol+U, with a U of 2.8 eV on Cr and 3.5 eV on Nb. These results are for that crystal, and the structure that is given is the one from which it began. The new cell is 0.2% smaller, and its gap on the k-mesh is 1.21 eV. Part of any difference from a crystal whose values are in another functional is then the functional's.", "The longitudinal e is largest in size along c, at −0.42 C/m². Of that, −0.37 comes from the electrons with the atoms held, and −0.05 from the atoms' shifts, to which the vibration at 396 cm⁻¹ (58% Cr and 41% O, by kinetic energy) gives −0.19.", "A plate's most nearly longitudinal thickness vibration has a coupling k² of up to 0.2%, with the plate's normal along c. Along it, the static permittivity with the cell held is 25.1, and the stiffness against stretching is 389 GPa. A shear thickness vibration's k² is up to 0.2%, with the normal along (x, y, z) = (0.60, 0.00, 0.80). Its motion is along (x, y, z) = (0.83, 0.00, −0.55), with an e of 0.19 C/m² in size and a stiffness at zero field of 86.9 GPa. The static permittivity along that normal is 26.2.", "In a film that its substrate holds in the plane, the transverse coefficient e₃₁,f, which is the charge on its faces for a stretch in the plane, is up to 0.29 C/m² in size, with the film's normal along (x, y, z) = (0.21, 0.21, 0.95). With that normal, e₃₁,f is +0.29 C/m² for a stretch along (x, y, z) = (0.71, −0.71, 0.00), against +0.19 for one across that. Of the +0.29, +0.26 comes from the electrons with the atoms held, and +0.03 from the atoms' shifts. The harvesting figure e₃₁,f²/ε is up to 0.38 GPa, with the normal along (x, y, z) = (0.20, 0.20, 0.96), where the film's relative permittivity is 25.4.", "In size, the largest longitudinal d is 1.8 pC/N, along c. The largest voltage coefficient g of a plate with electrodes on its faces, which is d over the free crystal's permittivity, both along its normal, is 8.0 mV m/N, along c. The largest shear coefficient of any cut is 2.0 pC/N in size, with the field along any direction 36° from c, and the shear in a plane that contains the field. The hydrostatic coefficient, which is the polarisation that an equal pressure on all sides gives, is 0.2 pC/N in size. For a field along the polar axis, in whichever sense gives the larger result, the least of the three principal strain coefficients is −0.9 pC/N.", "The remaining notes are on the crystal's structure and ground state.", "The ground state's band edges weren't searched for again with spin–orbit coupling, so its gap with that may be too wide.", "The crystal has moments on Nb, which has no U, and in our tests on such compounds so narrow a gap in r²SCAN+U was typically a seventh of HSE06's."]}, "run_times": {"this_property": ["PBEsol+U single point, 2 runs (36 atoms, 24 k-points, spin-polarised): 44 to 69 s each on 4 vCPUs (Intel Xeon).", "PBEsol+U single point (36 atoms, 100 k-points, spin-polarised): 16 s on 16 vCPUs (AMD EPYC).", "PBEsol+U search for the lowest filling of the orbitals (36 atoms, 9 k-points, spin-polarised, light settings): 3.3 min on 4 vCPUs (Intel Xeon).", "PBEsol+U relaxation (36 atoms, 24 k-points, spin-polarised, 6 steps): 25 s on 16 vCPUs (Intel Xeon).", "PBEsol+U single point with band energies, 3 runs (36 atoms, 100 k-points, spin-polarised): from 36 s (bands at 28 k-points) to 70 s (bands at 22 k-points) on 16 vCPUs, summing to 2.4 min.", "PBEsol+U DFPT Γ-point phonons, permittivity and Born charges with their ground state (36 atoms, 64 k-points, further k-points of its own for the field's response, spin-polarised): 17 min on 16 vCPUs (Intel Xeon).", "PBEsol+U single point with Berry-phase polarisation, 7 runs (36 atoms, 98 k-points, spin-polarised): 33 s to 2.8 min each on 16 vCPUs, summing to 9.7 min.", "Together these used 8.4 vCPU-hours."]}}